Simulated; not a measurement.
{"title": "A matched pair for the selective deposition of Ru: Ru(cymene)(chd), with AcOH as the inhibitor, on Ru(0001) and on SiO₂", "precursor": "Ru(cymene)(chd) [(1,3-cyclohexadiene)(p-cymene)ruthenium]", "inhibitor": "AcOH [acetic acid]", "co-reactant": "H₂ [hydrogen]", "series": ["Selective deposition: each precursor, after AcOH [acetic acid], on two surfaces. The first is bare Ru(0001), and the second is amorphous SiO₂ with 4.1 OH per nm²", "Selective deposition: Ru(cymene)(chd) [(1,3-cyclohexadiene)(p-cymene)ruthenium], after each inhibitor, on two surfaces. The first is bare Ru(0001), and the second is amorphous SiO₂ with 4.1 OH per nm²"], "method": "Plane-wave PAW DFT, on periodic slabs. Learned potentials quenched any glass and proposed the poses and paths, and r²SCAN+rVV10 refined the lowest, so it gives the structures, bond lengths and charges. The other functionals' energies are single points on those structures, with hybrids only where the slab has a gap. A lower pose or path may exist, and only a few sorts of first reaction were searched. On a layer those were up to three sorts at what is left of the surface, and one attack on the inhibitor.", "known_errors": "Such calculations failed our test of whether they predict a measured selectivity. A kinetic rule, which we fixed beforehand, turned their energies into a call of growth on one surface, on the other, or with no selectivity. It was right for 22 of 50 published cases (44%), where always saying “no selectivity” is right for 25. Of the 25 selective cases it got 6 and had 3 backwards, and it called 9 of the other 25 selective. Where all the functionals agreed it was right for 19 of 38. On 24 further cases it got 11, as does that same guess. This tests the slabs, the energies and that rule together, and says nothing of any one energy's accuracy. The simpler comparisons of rates that are given here weren't tested themselves, and neither they nor the methods' agreement should be read as a forecast of whether or where a film grows. Each surface is one small, ideal patch, which is taken to stay as it is. A rate is that of the most reactive site that was found, however scarce, so a face with few such sites can seem as reactive as one with many. Steps, grain boundaries, dirt, later reactions, the precursor's decomposition in the gas and the growth of nuclei are left out, so a ratio of first steps' rates isn't a film's selectivity. This method's transition states missed our check against measurements: r²SCAN+rVV10 put 18 of 19, mostly of small molecules on silicon and metals, lower against the gas than experiments do, and was off by 0.38 eV on average (76% of their mean size, or 3.7 decades in a rate at 250 °C), and rev-vdW-DF2 by 0.30 eV (59%). A second check judged r²SCAN+rVV10's mean errors by pass marks that we fixed beforehand. Its measurements are mostly of small molecules, and its desorptions mostly of weakly bound ones, near 200 K. The 55 free-energy barriers to desorption from metals were 22% off, mostly too high, which passes, but is no better than guessing one value for all (rev-vdW-DF2 was 30% off, mostly too low, and misses). Without Au and Ag r²SCAN+rVV10's error is 32%, which would miss. The 31 on bare oxides and graphite were 18% off, which passes (rev-vdW-DF2 was 29% off, and misses). The 20 prefactors of desorption were 1.5 decades off, mostly too high, which only just passes, but is no better than guessing one value for all. The 16 free-energy barriers to a first reaction on metals were 26% off, mostly too low, which misses (rev-vdW-DF2 was 26% off, mostly too low, and misses). The 14 free-energy barriers to a layer's decomposition on metals were 51% off, mostly too high, which misses, and is no better than guessing one value for all (rev-vdW-DF2 was 50% off, and misses). The worst was four times too high, in a perfect layer that left its fragments no free site, and 3 more layers gave no value. The 10 chances that a precursor reacts at a collision were 4.2 decades off, too high in 8, which misses, and is no better than guessing one value for all (rev-vdW-DF2 was 4.0 decades off, too high in 8, and misses). About half of those references are our estimates from the dose that saturates a face, whereas the calculation is for its best site. The 12 chances that H₂ or CH₄ reacts at a collision with a metal were 1.6 decades off, too high in 12, which passes (rev-vdW-DF2 was 1.0 decades off, too high in 10, and passes). The 43 full layers' densities were 27% off, which misses. On metals the outcome was right for 42 of 43 molecules that react on heating, and 18 of 27 that leave whole, which misses. Another 5 of its slowest cases hadn't ended. No rate was checked for a precursor of Mo, Ru or Hf, on a native oxide, or for any precursor on a layer. The SiO₂ slab isn't in its lowest form. The values here count from the slab as it was prepared, unless they say otherwise.", "definitions": "Energies are electronic ones, in eV, with no zero-point term. A binding energy, a top and a reaction energy count from the surface and the molecule apart, and are negative where they lie lower. A reaction's top is its highest saddle, or what stands in for one, and its products may lie higher still. Its barrier is that top above the whole molecule's bound state, as it's given. No barrier was searched between that state and the gas or a path's start, so the desorption barrier is taken as the binding's size. A reaction's values are those of the site where its path was followed, and its product may lie lower at another. A table of the fastest reaction's rates takes each method's own fastest at each temperature. But on a layer each reaction's way in from the gas was followed too, and gives the top where it's the harder step. A layer's loss counts from the intact layer, with any co-reactant apart. It's that of one of the better-held molecules, so a weaker one may go sooner, and the last ones later. A method that has no value for it is given r²SCAN+rVV10's in the fates. Those and the uptakes are a freshly dosed layer's, before any co-reactant. A star marks what is bound to the surface, and ·H a molecule or ligand that has taken up a hydrogen.", "rates": {"about": "Rates are by transition-state theory, from each named method's energies on r²SCAN+rVV10's structures, with a value for each temperature. The spread is the range of the methods' logarithms. rev-vdW-DF2 and optB88-vdW are close kin, so their agreement shows little. Gases are ideal, with their translation, rigid rotation, symmetry number and spin. Calculated vibrations are r²SCAN+rVV10's harmonic ones, of the whole molecule and of the surface's light atoms that it engages. A small imaginary one counts as real, and any under 50 cm⁻¹ is raised to that. Estimated vibrations come from a rule of ours, which turns a gas's rigid motions into soft vibrations and is fitted to calculated ones, so their prefactors are only typical ones. On 919 calculated states, most of them outside that fit, it misses the free energy's thermal part by 12% on average (about 13-fold in a rate at 280 °C), and by far more with bulky ligands, so it's shifted to match a like calculated state where there is one. For a bulky precursor that is bonded or reacting on an insulator's layer, that shift instead comes from fits of ours to how tightly its structure is held, made on about 4,000 calculated states. With each face left out in turn, they miss those states' thermal part by 5% on average (about threefold in a rate at 250 °C). They're less sure in the most crowded states, and at a top that is no saddle. On a conductor's layer the same fits are used, and are less sure, since they were made on insulators. They're corrected there by half of their mean miss on the clean face, for that precursor or else for others. Every site is taken to cover 0.2 nm², to match the calculated one, to ignore its neighbours and to trap each molecule that strikes it while it's empty. Desorption follows from that by detailed balance. “At once” marks a constant over kT/h, about 10¹³ s⁻¹, where this theory fails and no spread is given. A reaction's rate is how fast an unreacted site is converted for good, if that were its only reaction. A product can fall back until its by-product leaves, or until a further step uses it up, which is assumed to take a second. Only the time that a site spends unreacted is counted, so a rate can exceed that step's. A layer's group that leaves as a molecule counts as lost only once it's in the gas. An H atom that splits off an arriving molecule on a metal is assumed not to return. The rate includes the wait for a molecule, so it can't exceed the collisions, and methods that all reach that limit may still differ on the barrier. Tunnelling, other conformers and a weakly bound molecule's free gliding are left out, so the spread isn't the whole error. These are single steps on an ideal face, and not rates of growth.", "celsius": [150, 250, 350], "pressures_Pa": {"precursor": 10, "inhibitor": 100, "co-reactant": 100}}, "surfaces": {"Ru(0001)": {"is": "bare Ru(0001)", "work_function_eV": {"r²SCAN+rVV10": 5.15}}, "SiO₂": {"is": "amorphous SiO₂ with 4.1 OH per nm²", "note": "This is one patch of 1.5 nm² of one glass, whose sites differ from each other and from other patches'. It has strained small rings, and hollows about 5 Å deep.", "slab's_band_edges_from_the_vacuum_eV": {"r²SCAN+rVV10": {"highest_filled": -8.15, "lowest_empty": -1.93}, "HSE06-D3(BJ)": {"highest_filled": -9.09, "lowest_empty": -1.75}}}}, "precursor_on_the_clean_surfaces": {"SiO₂": {"cell": "1.45 nm², 101 atoms before the gas, 1×1 k-points and 540 eV", "whole_molecule": {"held_by": "no bond or hydrogen bond, going by distances", "shortest_distances_Å": {"its Ru to the face's H": 2.72}, "its_most_stretched_bond": "Ru–C, by 3%", "bader_charge_of_the_bound_molecule_e": 0.1, "binding_energy_eV": {"r²SCAN+rVV10": -1.28, "rev-vdW-DF2": -1.12, "optB88-vdW": -1.56, "HSE06-D3(BJ)": -1.37, "ωB97M-V": -1.41, "spread": "0.44 eV (34%)"}, "vibrations": "calculated", "desorption": {"log10_prefactor_per_second_at_250_C": 19.0, "log10_rate_constant_per_second": {"r²SCAN+rVV10": [5.4, 8.0, 9.8], "rev-vdW-DF2": [7.2, 9.5, 11.0], "optB88-vdW": [2.0, 5.2, 7.4], "HSE06-D3(BJ)": [4.3, 7.1, 9.0], "ωB97M-V": [3.8, 6.8, 8.7], "spread": [5.2, 4.3, 3.6]}}}, "fastest_reaction_by_r²SCAN+rVV10_at_250_C": {"equation": "O–H* + Ru(cymene)(chd) → O–Ru(cymene)(chd·H)*", "doubts": ["Some of these results are doubtful; see the notes after them."], "sort": "addition of the face's O–H to its chd ligand and its Ru", "lengths_at_its_top_Å": {"O–H, parting": 2.16, "H–C, forming": 1.1, "Ru–O, forming": 3.05}, "bader_charge_of_the_gas's_atoms_at_its_end_e": 0.79, "vibrations": "calculated", "log10_prefactor_per_second_at_250_C": 12.0, "notes_on_the_results": {"doubts": ["By r²SCAN+rVV10 at 250 °C its product mostly falls back, so its rate rests on the assumed further step, and would be higher if that is quicker.", "Its saddle is very loose, or another motion's."]}}, "other_reactions": [{"equation": "O–H* + Ru(cymene)(chd) → O–Ru(chd)(cymene·H)*", "doubts": ["Some of these results are doubtful; see the notes after them."], "notes_on_the_results": {"doubts": ["At 250 °C its product mostly falls back.", "A path with a saddle 0.20 eV lower was passed over, for its poorer product or its other stages.", "Its reaction energy is that of a lower form of the product, to which no way was calculated."]}}, {"equation": "Ru(cymene)(chd) → Ru(cymene)* + chd, with further changes of bonds", "doubts": ["Some of these results are doubtful; see the notes after them."], "notes_on_the_results": {"doubts": ["Its saddle is very loose, or another motion's.", "Bonds other than its own changed too, and the energies include that."]}}]}}, "inhibitor_on_the_clean_surfaces": {"Ru(0001)": {"cell": "1.01 nm², 64 atoms before the gas, 3×3 k-points and 540 eV", "whole_molecule": {"held_by": "1 bond between its O and the face's Ru", "shortest_distances_Å": {"its O to the face's Ru": 2.15}, "its_most_stretched_bond": "O–H, by 4%", "bader_charge_of_the_bound_molecule_e": -0.04, "binding_energy_eV": {"r²SCAN+rVV10": -1.11, "rev-vdW-DF2": -0.92, "optB88-vdW": -0.95, "spread": "0.19 eV (17%)"}, "vibrations": "calculated", "desorption": {"log10_prefactor_per_second_at_250_C": 16.7, "log10_rate_constant_per_second": {"r²SCAN+rVV10": [4.2, 6.6, 8.2], "rev-vdW-DF2": [6.4, 8.4, 9.7], "optB88-vdW": [6.1, 8.1, 9.5], "spread": [2.2, 1.8, 1.5]}}}, "fastest_reaction_by_r²SCAN+rVV10_at_250_C": {"equation": "AcOH → OAc* + H*, by O–H scission", "doubts": ["Some of these results are doubtful; see the notes after them."], "sort": "scission of its O–H bond", "lengths_at_its_top_Å": {"O–H, parting": 1.25}, "bader_charge_of_the_gas's_atoms_at_its_end_e": -0.89, "reaction_energy_eV": {"r²SCAN+rVV10": -2.26, "rev-vdW-DF2": -1.93, "optB88-vdW": -1.94, "spread": "0.33 eV (15%)"}, "vibrations": "calculated and estimated", "log10_prefactor_per_second_at_250_C": 12.8, "notes_on_the_results": {"doubts": ["Its reaction energy is that of a lower form of the product, to which no way was calculated."]}}, "other_reactions": [{"equation": "AcOH → C₂H₃O₂* + H*, by C–H scission", "doubts": ["Some of these results are doubtful; see the notes after them."], "r²SCAN+rVV10": {"reaction_energy_eV": -1.68}, "notes_on_the_results": {"doubts": ["Its reaction energy is that of a lower form of the product, to which no way was calculated."]}}]}, "SiO₂": {"cell": "1.45 nm², 101 atoms before the gas, 1×1 k-points and 540 eV", "whole_molecule": {"held_by": "2 hydrogen bonds between its O and the face's H and 1 hydrogen bond between its H and the face's O", "shortest_distances_Å": {"its O to the face's H": 1.74, "its H to the face's O": 1.82}, "bader_charge_of_the_bound_molecule_e": 0.03, "binding_energy_eV": {"r²SCAN+rVV10": -1.1, "rev-vdW-DF2": -1.05, "optB88-vdW": -1.18, "HSE06-D3(BJ)": -1.12, "ωB97M-V": -1.06, "spread": "0.13 eV (12%)"}, "vibrations": "calculated", "desorption": {"log10_prefactor_per_second_at_250_C": 17.8, "log10_rate_constant_per_second": {"r²SCAN+rVV10": [5.9, 8.2, 9.7], "rev-vdW-DF2": [6.5, 8.7, 10.1], "optB88-vdW": [4.9, 7.4, 9.0], "HSE06-D3(BJ)": [5.7, 8.0, 9.6], "ωB97M-V": [6.4, 8.6, 10.0], "spread": [1.6, 1.3, 1.1]}}}, "fastest_reaction_by_r²SCAN+rVV10_at_250_C": {"equation": "OH* + AcOH → OAc* + H₂O", "sort": "condensation of its O–H with the face's O–H group", "lengths_at_its_top_Å": {"O–H, parting": 1.17, "Si–O, parting": 1.78, "H–O, forming": 1.22, "Si–O, forming": 1.84}, "reaction_energy_with_the_by_product_in_the_gas_eV": {"r²SCAN+rVV10": 0.02, "rev-vdW-DF2": 0.08, "optB88-vdW": -0.01, "HSE06-D3(BJ)": 0.03, "ωB97M-V": -0.02, "spread": "0.10 eV"}, "the_same_with_the_product_settled_to_a_lower_form_which_the_rates_do_not_use_eV": {"r²SCAN+rVV10": -0.14, "rev-vdW-DF2": -0.14, "optB88-vdW": -0.2, "HSE06-D3(BJ)": -0.17, "ωB97M-V": -0.16, "spread": "0.06 eV (43%)"}, "desorption_barrier_of_the_by_product_eV": {"r²SCAN+rVV10": 0.55, "rev-vdW-DF2": 0.53, "optB88-vdW": 0.59, "HSE06-D3(BJ)": 0.54, "ωB97M-V": 0.48, "spread": "0.11 eV (20%)"}, "vibrations": "calculated", "log10_prefactor_per_second_at_250_C": 12.2}, "other_reactions": [{"equation": "AcOH → OAc* + H*, by O–H scission, opening one of the face's Si–O bonds", "doubts": ["Its top is the highest structure on the lowest way through all that DFT's search calculated, and may be no true saddle.", "Some of these results are doubtful; see the notes after them."], "r²SCAN+rVV10": {"reaction_energy_eV": -0.92}, "notes_on_the_results": {"doubts": ["At 250 °C its product mostly falls back.", "Its top has no imaginary vibration among the atoms that were moved, so it's very flat, or needs more of the face to move."]}}]}}, "inhibitor_layers": {"Ru(0001)": {"form": "a layer of C₂H₃O₂ from AcOH, held by O–Ru bonds (AcOH → C₂H₃O₂* + ½ H₂)", "molecules_in_the_cell": 12, "molecules_per_nm2": 7.6, "height_Å": 4.6, "bonds_to_the_face": {"O–Ru": {"for_each_molecule": 2.0, "mean_Å": 2.08}}, "share_of_the_face_hidden_from_above": 0.99, "widest_opening_from_above_Å": 0.4, "widest_opening_with_one_missing_Å": 2.1, "energy_of_adding_the_first_eV": {"r²SCAN+rVV10": -1.55, "rev-vdW-DF2": -1.35, "optB88-vdW": -1.44, "spread": "0.20 eV (13%)"}, "loss_by_heat": {"equation": "C₂H₃O₂* → C₂H₃O* + O*", "doubts": ["An acid's layer on a metal may also decompose by C–H scission, which wasn't searched, and so may go far sooner than this.", "Some of these results are doubtful; see the notes after them."], "reaction_energy_eV": {"r²SCAN+rVV10": 2.07, "rev-vdW-DF2": 2.01, "optB88-vdW": 2.04, "spread": "0.06 eV (3%)"}, "vibrations": "calculated and estimated", "log10_rate_of_crossing_its_top_per_molecule_per_second": {"r²SCAN+rVV10": [-19.1, -12.9, -8.7], "rev-vdW-DF2": [-18.3, -12.3, -8.2], "optB88-vdW": [-19.3, -13.0, -8.8], "spread": [1.0, 0.7, 0.6]}, "notes_on_the_results": {"doubts": ["By r²SCAN+rVV10 at 250 °C its product mostly falls back, so its rate of crossing is an upper limit on its decomposing by this path.", "In C₂H₃O₂* → C₂H₃O* + O* nothing was followed to the gas. Its products lie where the path ended, which may be far above their lowest places. So the molecule may decompose nearly as fast as it crosses that top."]}}, "loss_by_H₂": {"equation": "C₂H₃O₂* + H₂ → AcOH + H*", "doubts": ["Some of these results are doubtful; see the notes after them."], "reaction_energy_with_the_by_product_in_the_gas_eV": {"r²SCAN+rVV10": 1.78, "rev-vdW-DF2": 1.55, "optB88-vdW": 1.76, "spread": "0.23 eV (13%)"}, "vibrations": "calculated", "notes_on_the_results": {"doubts": ["This is of H₂'s binding. The face has rearranged under the bound molecule, in that 1 of its Ru–O bonds parted. The binding includes that, and no barrier to it was searched for."]}}}, "SiO₂": {"form": "a layer of C₂H₃O₂ from AcOH, held by O–Si bonds, in place of some of the face's OH (AcOH + OH* → C₂H₃O₂* + H₂O)", "molecules_in_the_cell": 5, "molecules_per_nm2": 3.4, "height_Å": 2.2, "bonds_to_the_face": {"O–Si": {"for_each_molecule": 1.0, "mean_Å": 1.65}}, "hydrogen_bonds": {"the face's O–H to its O": {"for_each_molecule": 0.2, "mean_Å": 1.73}}, "share_of_the_face_hidden_from_above": 0.6, "widest_opening_from_above_Å": 4.5, "widest_opening_with_one_missing_Å": 7.0, "face's_protons_left_in_the_cell": {"O–H": 1}, "energy_of_adding_the_first_eV": {"r²SCAN+rVV10": -0.14, "rev-vdW-DF2": -0.14, "optB88-vdW": -0.2, "HSE06-D3(BJ)": -0.17, "ωB97M-V": -0.16, "spread": "0.06 eV (43%)"}, "loss_by_heat": {"equation": "C₂H₃O₂* + H* → AcOH", "doubts": ["Some of these results are doubtful; see the notes after them."], "reaction_energy_with_the_by_product_in_the_gas_eV": {"r²SCAN+rVV10": 1.58, "rev-vdW-DF2": 1.35, "optB88-vdW": 1.54, "HSE06-D3(BJ)": 1.57, "ωB97M-V": 1.6, "spread": "0.25 eV (16%)"}, "vibrations": "calculated", "log10_rate_per_molecule_per_second": {"r²SCAN+rVV10": [0.2, 3.3, 5.2], "rev-vdW-DF2": [2.6, 4.8, 6.3], "optB88-vdW": [0.8, 3.9, 5.8], "HSE06-D3(BJ)": [0.0, 2.8, 4.6], "ωB97M-V": [0.0, 3.3, 5.2], "spread": [2.6, 2.0, 1.7]}, "notes_on_the_results": {"doubts": ["The step C₂H₃O₂* + H* → AcOH uses up a cell's 1 remaining acidic H, so by itself it can take at most 1 of its 5 molecules, and only thins the layer.", "The layer is crowded, in that its weakest molecule gains 0.3 eV less than a lone one in r²SCAN+rVV10. Any one molecule's loss can relieve that, so a fast loss may only thin the layer."]}}, "loss_by_H₂": {"equation": "C₂H₃O₂* + H₂ → AcOH + H*", "doubts": ["Some of these results are doubtful; see the notes after them."], "reaction_energy_with_the_by_product_in_the_gas_eV": {"r²SCAN+rVV10": 1.15, "rev-vdW-DF2": 1.04, "optB88-vdW": 1.22, "HSE06-D3(BJ)": 1.04, "ωB97M-V": 1.14, "spread": "0.18 eV (16%)"}, "vibrations": "calculated", "notes_on_the_results": {"doubts": ["The layer is crowded, in that its weakest molecule gains 0.3 eV less than a lone one in r²SCAN+rVV10. Any one molecule's loss can relieve that, so a fast loss may only thin the layer."]}}}}, "precursor_on_a_full_layer": {"Ru(0001)": {"cell": "1.57 nm², with 184 atoms in the slab and its layer, 2×2 k-points and a cutoff of 540 eV", "whole_molecule": {"held_by": "no bond or hydrogen bond, going by distances", "shortest_distances_Å": {"its H to an inhibitor's H": 2.14}, "height_of_its_Ru_above_the_undisturbed_layer's_highest_heavy_atom_Å": 4.9, "bader_charge_of_the_bound_molecule_e": 0.01, "binding_energy_eV": {"r²SCAN+rVV10": -0.58, "rev-vdW-DF2": -0.48, "optB88-vdW": -0.74, "spread": "0.26 eV (45%)"}, "vibrations": "estimated", "desorption": {"log10_rate_constant_per_second": {"r²SCAN+rVV10": ["at once", "at once", "at once"], "rev-vdW-DF2": ["at once", "at once", "at once"], "optB88-vdW": [11.4, 12.8, "at once"]}}}}}, "precursor_on_a_layer_with_one_molecule_missing": {"Ru(0001)": {"cell": "1.57 nm², with 177 atoms in the slab and its layer, 2×2 k-points and a cutoff of 540 eV", "whole_molecule": {"held_by": "no bond or hydrogen bond, going by distances", "shortest_distances_Å": {"its H to an inhibitor's H": 2.31}, "height_of_its_Ru_above_the_undisturbed_layer's_highest_heavy_atom_Å": 4.9, "bader_charge_of_the_bound_molecule_e": 0.01, "binding_energy_eV": {"r²SCAN+rVV10": -0.58, "rev-vdW-DF2": -0.48, "optB88-vdW": -0.73, "spread": "0.25 eV (43%)"}, "vibrations": "estimated", "desorption": {"log10_rate_constant_per_second": {"r²SCAN+rVV10": ["at once", "at once", "at once"], "rev-vdW-DF2": ["at once", "at once", "at once"], "optB88-vdW": [11.5, 13.0, "at once"]}}}, "fastest_reaction_by_r²SCAN+rVV10_at_250_C": {"equation": "Ru(cymene)(chd) → C₁₆H₂₁Ru* + H*, by C–H scission", "doubts": ["Some of these results are doubtful; see the notes after them."], "sort": "scission of one of its C–H bonds", "lengths_at_its_top_Å": {"C–H, parting": 1.67}, "reaction_energy_eV": {"r²SCAN+rVV10": 0.44, "rev-vdW-DF2": 0.96, "optB88-vdW": 0.8, "spread": "0.52 eV (118%)"}, "vibrations": "estimated", "log10_prefactor_per_second_at_250_C": 11.8, "notes_on_the_results": {"doubts": ["By r²SCAN+rVV10 at 250 °C its H could return within a second, so its rate holds only if that H is carried off."]}}, "other_reactions": [{"equation": "[C₂H₃O₂]* + Ru(cymene)(chd) → [C₂H₃O₂]Ru(cymene)* + chd, where the inhibitor's group is in square brackets", "doubts": ["Some of these results are doubtful; see the notes after them."], "r²SCAN+rVV10": {"reaction_energy_with_the_by_product_in_the_gas_eV": 2.46}, "notes_on_the_results": {"doubts": ["Its saddle wasn't followed down to the reactants and the products.", "In the learned potential its products didn't keep the equation's bonds while they lay together on the surface, so only their energy apart is given."]}}]}, "SiO₂": {"note": "These take the layer as given, though r²SCAN+rVV10 doesn't show it to stay at 150 or 250 or 350 °C.", "cell": "1.45 nm², with 121 atoms in the slab and its layer, 1×1 k-points and a cutoff of 540 eV", "not_searched": ["The clean face's reaction O–H* + Ru(cymene)(chd) → O–Ru(chd)(cymene·H)* wasn't searched here."], "whole_molecule": {"held_by": "no bond or hydrogen bond, going by distances", "shortest_distances_Å": {"its H to the face's Si": 2.86}, "height_of_its_Ru_above_the_undisturbed_layer's_highest_heavy_atom_Å": 0.2, "bader_charge_of_the_bound_molecule_e": 0.03, "binding_energy_eV": {"r²SCAN+rVV10": -0.85, "rev-vdW-DF2": -0.79, "optB88-vdW": -1.2, "HSE06-D3(BJ)": -0.94, "ωB97M-V": -0.97, "spread": "0.41 eV (48%)"}, "vibrations": "estimated", "desorption": {"log10_prefactor_per_second_at_250_C": 18.9, "log10_rate_constant_per_second": {"r²SCAN+rVV10": [10.1, 11.8, 13.0], "rev-vdW-DF2": [10.9, 12.4, "at once"], "optB88-vdW": [5.9, 8.4, 10.1], "HSE06-D3(BJ)": [9.1, 11.0, 12.2], "ωB97M-V": [8.7, 10.7, 12.0], "spread": [5.0, 4.0, null]}}}, "fastest_reaction_by_r²SCAN+rVV10_at_250_C": {"equation": "O–H* + Ru(cymene)(chd) → O–Ru(cymene)(chd·H)*", "doubts": ["Some of these results are doubtful; see the notes after them."], "sort": "addition of the face's O–H to its chd ligand and its Ru", "lengths_at_its_top_Å": {"O–H, parting": 1.42, "H–C, forming": 1.35, "Ru–O, forming": 3.2}, "reaction_energy_eV": {"r²SCAN+rVV10": -0.3, "rev-vdW-DF2": -0.13, "optB88-vdW": -0.69, "HSE06-D3(BJ)": -0.2, "ωB97M-V": -0.39, "spread": "0.56 eV (187%)"}, "vibrations": "calculated and estimated", "log10_prefactor_per_second_at_250_C": 12.5, "notes_on_the_results": {"doubts": ["By r²SCAN+rVV10 at 250 °C its product mostly falls back, so its rate rests on the assumed further step, and would be higher if that is quicker."]}}}}, "comparison": {"about": "These are calculated steps on ideal slabs, and no forecast of whether or where a film grows, even where the methods agree. A rule that we built on such steps called 22 of 50 published cases of selective deposition rightly (44%), where always saying “no selectivity” gets 25. What follows comes from the same states as the rates above. The precursor's uptake is how often an empty site gains it for at least a second. Where the bound molecule stays that long, every collision is assumed to count, less any that a calculated saddle before that state turns back. Otherwise it's the collisions times the chance of its likeliest reaction that leaves its central atom there. It has a range where a product can fall back or carry that atom off, or where the whole molecule, if it ignored its neighbours, would fill most sites but leaves within a second, as the further step that uses that state up takes a second or no time. Where r²SCAN+rVV10 has a by-product leave within that second, its calculated exit is the further step, and gives no range. By our own criterion the inhibitor stays where a lone molecule takes the layer's form within 100 s at 100 Pa, and then can't return to the gas within a second. A form that loses an H to a metal, or an acidic one to a bare metallic nitride's N or a metal's adsorbed O (whose hop to the metal is assumed), stays instead unless it's over 0.2 eV uphill in free energy, with that H adsorbed or gone as H₂ at 0.1 Pa, and always where we lack the H's energy. The layer is then taken to be complete, unless heat removes one of its molecules, or takes one over the top of a scission on a metal (other than a β hydrogen's), within a second, which may only thin it, and the precursor then has no rate. Nor has it where a form that wouldn't last crosses such a top, or loses one of two fragments other than H, sooner than it returns to the gas. Otherwise, where no form stays the surface is taken to be clean, though a few molecules may still break there, and where only another form does, whose layer wasn't calculated, the precursor has no rate. A layer is full by our own cut-off on what a further molecule gains, and a missing molecule's site is as it was before the inhibitor came. Further bonds, cross-links and reactions of a molecule's leftover ligands are left out, and only a few sorts of loss were searched. A form that has given off a by-product is assumed not to return, though on a hydroxylated oxide it might, by taking a neighbouring OH's proton.", "the_inhibitor's_fate": {"Ru(0001)": {"note": "These leave out a possible way of decomposing, which wasn't searched.", "r²SCAN+rVV10": ["stays", "stays", "stays"], "rev-vdW-DF2": ["stays", "stays", "stays"], "optB88-vdW": ["stays", "stays", "stays"]}, "SiO₂": {"r²SCAN+rVV10": ["is thinned by heat", "is thinned by heat", "is thinned by heat"], "rev-vdW-DF2": ["is thinned by heat", "is thinned by heat", "is thinned by heat"], "optB88-vdW": ["is thinned by heat", "is thinned by heat", "is thinned by heat"], "HSE06-D3(BJ)": ["stays", "is thinned by heat", "is thinned by heat"], "ωB97M-V": ["is thinned by heat", "is thinned by heat", "is thinned by heat"]}}, "log10_of_the_precursor's_uptake_on_Ru(0001)_over_that_on_SiO₂": {"without the inhibitor": {"r²SCAN+rVV10": ["1.3 to 7.1", "2.3 to 9.6", "3.1 to 9.4"], "rev-vdW-DF2": ["3.1 to 9.8", "3.9 to 11.0", "4.4 to 10.2"], "optB88-vdW": ["0.0 to 4.1", "0.0 to 6.6", "0.4 to 6.4"], "spread": [5.7, 4.4, 4.0]}}, "at_250_C": {"the inhibitor": "By r²SCAN+rVV10, on Ru(0001) the inhibitor stays, and on SiO₂ it is thinned by heat. On Ru(0001) the layer may decompose far sooner than calculated, by a scission that wasn't searched. On SiO₂ heat removes a better-held molecule of the layer in about 10^-3 s (C₂H₃O₂* + H* → AcOH, +1.6 eV), but that uses up the acidic H, and so only thins it. What that leaves can differ from the calculated gap. The film's own surface is like Ru(0001), so in this model further doses of the inhibitor would fare on the film as they do there.", "without the inhibitor": "By r²SCAN+rVV10, on Ru(0001) the precursor binds by 3.4 eV and stays, and is assumed to be taken up at every collision, which is an upper limit, as any barrier on its way in is left out. On Ru(0001) its bound state already has a bond far longer than in the gas, and so is partly reacted. On SiO₂ the precursor is taken up by reacting (O–H* + Ru(cymene)(chd) → O–Ru(cymene)(chd·H)*), at about 10^-5 s⁻¹, or at about 10^2 s⁻¹ if that product, which can fall back, is used up at once. On SiO₂ that reaction may have an easier way than the one that is given, so the rate may be too low. Its calculated uptake is at least tenfold faster on Ru(0001) by r²SCAN+rVV10 and rev-vdW-DF2, but left undecided between the two by optB88-vdW."}}}